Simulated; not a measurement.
{"formula": "Ga2AsP", "space_group": "R3m", "property": "point defect", "of": {"defect": "C on P's site"}, "method": {"name": "r²SCAN supercell at one k-point, searched from several starting structures in PBEsol, corrected for its size, and set against HSE06's band edges", "program": "VASP 6.6.1, with our DFT code for the band edges and the permittivity, and pydefect 0.10.1 for the correction", "known_error": "Twenty-four acceptors' levels were 0.26 eV from measured ones on average, and mostly too deep; formation energies were 0.5 eV off for Schottky and Frenkel pairs, nearly all in halides, and a like calculation of neutral oxygen vacancies was 0.8 eV off."}, "notes": ["Charges from +1 to −1 were calculated, in a supercell of 48 atoms whose images lie 10.4 Å apart. There, at one mean-value k-point, away from Γ, VASP relaxed eight defect structures with PBEsol, and then, with r²SCAN, the best at each charge that the defect held. A relaxation stops, often at its first step in the second functional, once it is predicted to gain under 4 meV more in the first or 8 meV in the second, and that gain is counted. One that runs out of steps may have up to 50 meV left. The size correction (after Kumagai and Oba) uses a static permittivity of 12.3 to 12.4 by axis.", "Only the nearest neighbours are listed, so longer bonds may be left out.", "The remaining notes are on the crystal's structure and ground state.", "The gap in r²SCAN is typically 20 to 30% too narrow, by our tests."], "caution": "Some of these results are doubtful; see the notes after them.", "structure": {"cell": {"a": 3.93, "c": 19.261}, "sites": [["Ga", "3a", 0, 0, 0], ["Ga", "3a", 0, 0, 0.4952], ["As", "3a", 0, 0, 0.6224], ["P", "3a", 0, 0, 0.1226]], "relaxed_in": "r²SCAN", "starting_structure": "a calculated one from the Materials Project"}, "values": {"host_band_gap_eV": 1.85, "stable_charges": [0, -1], "transition_levels": [{"charges": "0/-1", "above_valence_band_eV": 0.04, "below_conduction_band_eV": 1.81, "kind": "shallow acceptor"}], "formation_energy_with_fermi_level_at_valence_band_top_eV": {"0": 2.04, "-1": 2.08}, "formation_energy_with_fermi_level_in_mid_gap_eV": 1.15, "growth_for_these_energies": {"favours_the_defect": "most", "chemical_potentials_from_elements_at_0_K_eV": {"C": 0.0, "P": -1.05}, "in_equilibrium_with": ["the phases into which the crystal would decompose, in its place", "elemental C", "elemental Ga", "solid GaAs from the Materials Project"]}}, "ground_state": {"method": "r²SCAN", "program": "our DFT code", "energy_above_hull_meV_per_atom": 10, "magnetic_order": "none"}, "notes_on_the_results": {"notes": ["Aligned by the mean electrostatic potential, HSE06's valence-band top lies 0.20 eV below r²SCAN's, and its conduction-band bottom 0.21 eV above r²SCAN's, whose gap is 1.45 eV with the supercell's settings. Unless it is said below, a deep level stays put while those edges move, so its depth changes by that edge's shift.", "The level (0/−1) is shallow: no deeper state of its hole was found by a search that began in PBEsol, and a hydrogen-like model with a calculated band mass of 0.45 free-electron masses binds it by roughly 0.04 eV.", "At a charge of −1, it has 4 Ga at 2.03 to 2.06 Å, where P had 4 Ga at 2.36 to 2.39 Å.", "These energies put the crystal 10 meV per atom above its competing phases of other formulas, which is within the functional's error, so it is taken as level with them, which narrows the chemical potentials' range or fixes them.", "With the Fermi level at the valence-band top, the formation energy is 4.03 eV at a charge of +1. By these runs that charge is never stable, and in a larger cell the defect may not keep it.", "The remaining notes are on the crystal's structure and ground state.", "Another structure of this formula, one from Alexandria in space group I-42d, lies 6 meV per atom below the crystal."]}, "run_times": {"this_property": ["Our DFT code, r²SCAN single point (4 atoms, 108 k-points): 2 s on 4 vCPUs (AMD EPYC 9R45).", "Our DFT code, HSE06 single point with band energies (4 atoms, 196 k-points, bands at 1 k-point): 16 s on 16 vCPUs (AMD EPYC).", "Our DFT code, r²SCAN single point with band energies (4 atoms, 256 k-points, bands at 4 k-points): 5 s on 4 vCPUs (Intel Xeon 6975P-C).", "Our DFT code, r²SCAN DFPT Γ-point phonons, permittivity and Born charges with their ground state (4 atoms, 256 k-points, 864-point k-mesh for the density and further k-points of its own for the field's response): 1.8 min on 4 vCPUs (AMD EPYC).", "pydefect, finite-size charge corrections, 7 runs: 2 to 3 s each on 4 vCPUs, summing to 17 s.", "Its runs, timed or not, include those on the perfect crystal, and any on an element, but not those behind its hull of competing phases."]}}